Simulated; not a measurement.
{"formula": "Mn2HfTiO6", "space_group": "R3", "property": "refractive index and optical absorption", "method": {"name": "r²SCAN+U by independent particles, moved to HSE06's gap, without excitons, local fields, phonons or spin–orbit coupling", "program": "dft", "known_error": "We have no test on magnets, and in our tests on 54 other crystals with direct gaps over 1.2 eV, it missed the refractive index measured below the gap by 3% on average."}, "notes": ["In a magnet one shift for all transitions is crude, and those within an ion's own shell, which colour many such crystals, are missing.", "The onsets share the error of HSE06's gap. In our tests on 44 magnetic insulators of 3d metals, HSE06 missed the measured gap, mostly an edge of absorption, by 0.7 eV on average, and was usually too wide.", "Coordinates of k are in the reciprocal axes of the conventional cell.", "The remaining notes are on the crystal's structure and ground state.", "In our tests on oxides of divalent Mn or Ni, the gap in r²SCAN with a U was mostly too narrow, by up to 1.8 eV.", "r²SCAN+U can choose the wrong magnetic order, or give one to a crystal that really has none."], "values": {"refractive_index_at_long_wavelengths": 2.15, "electronic_permittivity": 4.63, "refractive_index_at_589_nm": 2.23, "refractive_index_at_589_nm_by_polarisation": {"across c": 2.25, "along c": 2.18}, "birefringence_at_long_wavelengths": 0.062, "birefringence_at_589_nm": 0.069, "abbe_number": 19, "onset_of_direct_absorption_at_1_per_μm_eV": 3.67, "onset_above_band_gap_eV": 0.1, "onset_of_direct_absorption_at_10_per_μm_eV": 3.73, "direct_absorption_at_589_nm_per_μm": 0, "efficiency_of_an_ideal_solar_cell_0.5_μm_thick_by_direct_absorption_percent": 0.6}, "structure": {"cell": {"a": 5.298, "c": 14.039}, "sites": [["Mn", "3a", 0, 0, 0], ["Mn", "3a", 0, 0, 0.4982], ["Hf", "3a", 0, 0, 0.7177], ["Ti", "3a", 0, 0, 0.2178], ["O", "9b", 0.0483, 0.3365, 0.2829], ["O", "9b", 0.0561, 0.6976, 0.7864]], "relaxed_in": "r²SCAN+U (U = 1.7 eV on Mn and 1.4 eV on Ti)", "starting_structure": "a calculated one from the Alexandria database"}, "ground_state": {"method": "r²SCAN+U", "program": "dft", "energy_above_hull_meV_per_atom": 36, "magnetic_order": "ferrimagnetic"}, "notes_on_the_results": {"notes": ["Every transition is moved up by 1.01 eV, which makes the least direct gap 3.67 eV, as in HSE06. The band gap in HSE06 is 3.57 eV, and without a phonon or the flip of a spin nothing is absorbed between the two.", "The transition across r²SCAN+U's least direct gap, at a point near k = (0.12, 0, 0.14), is weak: its Kane energy 2|p|²/m is 0.13 eV, as a mean over polarisations (0.17 across c and 0.04 along c). The first transition at that point whose mean Kane energy is 1 eV or more lies 2.89 eV higher. But absorption is strong just above that gap, so the transition across the least direct gap doesn't describe the edge.", "Up to 11 eV, the mean ε₂, smoothed by 0.1 eV, has peaks of 3.3 at 3.9 eV, 3.6 at 5.3 eV and 5.7 at 8.2 eV.", "The remaining notes are on the crystal's structure and ground state.", "Its opposed Mn moments are equal, as in an antiferromagnet, and it counts as ferrimagnetic only because no symmetry relates their sites."]}, "run_times": {"this_property": ["HSE06 single point with band energies (10 atoms, 4×4×4 k-mesh, bands at 5 k-points, spin-polarised): 38 s on 16 vCPUs (AMD EPYC).", "r²SCAN+U single point with independent-particle optics (10 atoms, 432 k-points, 99 bands, k·p interpolation between the k-points, spin-polarised): 49 s on 16 vCPUs (AMD EPYC).", "r²SCAN+U single point with independent-particle optics (10 atoms, 432 k-points, 1 k-point for the optics, 36 empty bands, spin-polarised): 36 s on 16 vCPUs (AMD EPYC).", "Together these used 33 vCPU-minutes."]}}